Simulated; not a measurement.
{"title": "Surface group's replacement, on amorphous Si₃N₄ with 4.3 NH₂ and 4.3 NH per nm²: H₂S replaces a surface NH₂ with SH, releasing NH₃", "sort": "surface group's replacement", "process": "Steps of this sort occur in a surface's treatment before or during atomic layer deposition. These molecules and this surface are one of many combinations that were calculated for comparison, and need not be a working process.", "equation": "NH₂* + H₂S → SH* + NH₃", "notation": "A star marks what is bound to the surface.", "surface": "amorphous Si₃N₄ with 4.3 NH₂ and 4.3 NH per nm²", "molecules": ["H₂S, hydrogen sulfide", "NH₃, ammonia"], "series": [{"series": "on several surfaces: H₂S replaces a surface NH₂ with SH, releasing NH₃", "what_changes": "the surface", "here": "amorphous Si₃N₄ with 4.3 NH₂ and 4.3 NH per nm²"}, {"series": "on amorphous Si₃N₄ with 4.3 NH₂ and 4.3 NH per nm²: HY replaces a surface NH₂ with Y, releasing NH₃", "what_changes": "the molecule HY", "here": "H₂S"}], "method": {"slab": "The slab was cut from a glass that learned NEP potentials quenched from the melt, and that r²SCAN+rVV10 relaxed to zero stress. Its lower part is held, and the cut bonds there are capped with H. The learned PET-MAD-S 1.6 annealed both the glass and the slab's top, and r²SCAN+rVV10 then chose among several forms. This is one patch of 1.2 nm² of one glass, whose sites differ from each other and from other patches'. Its top has tetrahedra that share an edge, which may be unusually reactive. For this record DFT relaxed all but the 39 held atoms of the slab's 105 (Si₃₁N₄₆H₂₈), in a periodic cell of 10.73 by 10.87 Å at 87° (1.16 nm²) that is 25 Å high. Any DFT that went into making the slab beforehand, as for its lattice constants, was done in our DFT code, another plane-wave PAW code.", "dft": "Plane-wave PAW DFT in VASP 6.6.1, with a cutoff of 500 eV, the Γ point alone, Gaussian smearing of 0.01 eV and a dipole correction. Each gas is one molecule in a box, at the same cutoff. The PAW datasets are VASP's H_GW, N_GW_new, S_h and Si, whose projectors are applied in real space on slabs. Structures were converged on r²SCAN+rVV10's own forces, to 0.03 eV/Å unless a doubt says otherwise, by our optimiser, in which a learned potential only chooses the next point. Each energy is then a single point from a fresh start, with its total moment held at a whole number. Where a closed shell on a slab had orbitals that polarise easily, or a narrow gap, a start with opposed moments was tried too, and a triplet if that won, if the gap was narrow or, in r²SCAN+rVV10, if one atom had filled and empty levels close together. A molecule with a small gap was tried at other total moments. Other methods began from r²SCAN+rVV10's moments, and on a slab kept an open shell's total. The lowest state is given, and that search can miss a lower one. The values in HSE06-D3(BJ), rev-vdW-DF2 and RPBE are such single points on r²SCAN+rVV10's structures, and not those methods' own minima or saddles. RPBE has no dispersion term, so can put a state that dispersion binds, as it does a large adsorbed molecule, far too high. Short launches in RPBE start each run, seed its spins, and print the charges of r²SCAN+rVV10's orbitals, which they then hold still. Their energies and forces, of which VASP can warn, aren't used.", "search": "Paths were searched with the potential PET-MAD (PET-MAD-S 1.6, learned from r²SCAN without spin), with D3(BJ) added. From 5 choices of reacting atoms it relaxed 215 poses with the bonds half made, tried to climb from 32 of them to saddles, and drove the bonds from 20 other starts, and found 17 paths, repeats included. The choices were of these sorts: in place of an NH₂ bonded to one Si, with the molecule's hydrogen going straight to the NH₂; in place of an NH₂ bonded to one Si, with the molecule's proton passed on by an NH₂ bonded to one Si. A second learned potential made 141 further searches for saddles and relaxed 200 poses of the adsorbed gas. 5 of the lowest paths were then tried in DFT. The record gives one that runs downhill from the gas if there is one, and otherwise the lowest, preferring those without side reactions. Each saddle has a negative curvature in DFT, and was followed down on both sides. A lower path, or another reaction altogether, may exist. Any barrier between the gas and the path's start wasn't searched for in DFT.", "zero_point_terms": "They are harmonic, from the vibrations of 10 atoms at and around the reacting bonds, with all the others held. Each is for r²SCAN+rVV10's own states, and needn't suit a method whose value is between others. DFT's are from central differences of 0.03 Å, which soften the turning of an X–H, so that a free H₂'s or HF's reads up to about 200i cm⁻¹. "}, "known_errors": ["This sort of step hasn't been checked against measurements. Where 17 of our saddles' energies from the gas were set against experiments, mostly for small molecules on silicon and metals, r²SCAN+rVV10 was off by 0.38 eV on average (70% of their mean size), and too low in 16. On the same structures the error was 0.30 eV (55%) in rev-vdW-DF2, 0.28 eV (51%) in RPBE. These checks, and any counts of repeated searches, are from calculations in our DFT code, another code. On our DFT code's structures for 81 cases, VASP's barriers and energies differed from that code's by a mean 0.016 eV in r²SCAN+rVV10 (1.4% of their mean size), by 0.009 eV or less in HSE06-D3(BJ) and RPBE (under 1%), and by 0.031 eV in rev-vdW-DF2 (3%). In the 38 quickest of 64 cases that were repeated whole, r²SCAN+rVV10's values differed by a median 0.013 eV (1%). But three of those searches ended with another path or site, and had values up to fourfold, or 1.5 eV, apart.", "In 97 random steps of this kind, searched with one potential, a second search with twice the tries found a path more than 0.1 eV lower, or one with no barrier, in 16, where barriers averaged 0.9 eV. Three slower ones hadn't ended, and neither search can find a mechanism that wasn't among its routes.", "In our DFT code, a finer k-mesh moved barriers and reaction energies by under 0.01 eV on average (under 1%), and by 0.17 eV at most.", "Energies are electronic ones, extrapolated to no smearing, with no zero-point, thermal or entropy terms and no spin–orbit coupling. They hold for this slab and coverage, and the slab's size wasn't varied for this case."], "doubts": ["Some of these results are doubtful; see the notes after them."], "reacting_bonds": {"site_and_mechanism": "in place of an NH₂ bonded to one Si, with the molecule's hydrogen going straight to the NH₂", "bonds_to_form": ["H107–N103", "Si71–S106"], "bonds_to_break": ["S106–H107"], "bonds_free_to_break_or_stay": ["Si71–N103"]}, "outcome": "One saddle was found on the path.", "values": [{"quantity": "barrier", "definition": "The energy of the saddle less that of the adsorbed complex. The path itself starts 0.13 eV above the latter, and no barrier between those two was calculated.", "eV": {"r²SCAN+rVV10": 0.97, "HSE06-D3(BJ)": 0.95, "rev-vdW-DF2": 0.86, "RPBE": 0.99}, "agreement": "The slab's 3 methods with dispersion span 0.11 eV, or 11% of r²SCAN+rVV10's value.", "zero_point_term_to_add_eV": {"r²SCAN+rVV10": 0.12}}, {"quantity": "saddle's energy from the gas", "definition": "The energy of the saddle less that of the reactants apart. It's negative where the saddle lies below the gas's level.", "eV": {"r²SCAN+rVV10": 0.43, "HSE06-D3(BJ)": 0.33, "rev-vdW-DF2": 0.35, "RPBE": 0.98}, "agreement": "The slab's 3 methods with dispersion agree on the sign, and span 0.10 eV, or 23% of r²SCAN+rVV10's value. RPBE, without dispersion, has the same sign as r²SCAN+rVV10.", "zero_point_term_to_add_eV": {"r²SCAN+rVV10": 0.17}}, {"quantity": "reverse barrier", "definition": "The energy of the saddle less that of the path's end.", "eV": {"r²SCAN+rVV10": 0.19, "HSE06-D3(BJ)": 0.17, "rev-vdW-DF2": 0.19, "RPBE": 0.15}, "agreement": "The slab's 3 methods with dispersion span 0.02 eV, or 11% of r²SCAN+rVV10's value.", "zero_point_term_to_add_eV": {"r²SCAN+rVV10": -0.02}}, {"quantity": "adsorption energy", "definition": "The energy of the adsorbed complex less that of the reactants apart. It's negative where the gas binds, before it reacts. Only places near the reacting sites were searched.", "eV": {"r²SCAN+rVV10": -0.54, "HSE06-D3(BJ)": -0.61, "rev-vdW-DF2": -0.51, "RPBE": -0.01}, "agreement": "The slab's 3 methods with dispersion agree on the sign, and span 0.10 eV, or 19% of r²SCAN+rVV10's value.", "zero_point_term_to_add_eV": {"r²SCAN+rVV10": 0.05}}, {"quantity": "reaction energy", "definition": "The energy of the products apart less that of the reactants apart. It's negative where the step releases energy. The surface after was relaxed from this path's end, and may not be in its lowest form.", "eV": {"r²SCAN+rVV10": -0.05, "HSE06-D3(BJ)": -0.15, "rev-vdW-DF2": -0.1, "RPBE": -0.08}, "agreement": "The slab's 3 methods with dispersion agree on the sign, and span 0.10 eV. RPBE, without dispersion, has the same sign as r²SCAN+rVV10.", "zero_point_term_to_add_eV": {"r²SCAN+rVV10": 0.05}}, {"quantity": "reaction energy to the lowest product found", "definition": "The same equation's energy, to the lowest product of a separate search over sites and conformers, which a learned potential proposed and DFT relaxed. No path to that product was calculated. This case's series take this value. Its route or site, before it relaxed: in place of an NH₂ bonded to one Si, with the molecule's proton passed on by an NH₂ bonded to one Si. In it Si63 is bonded to N66, N53, N45 and S106; N103 is bonded to H105, H107 and Si71; S106 is bonded to H108 and Si63; H107 is bonded to N103.", "eV": {"r²SCAN+rVV10": -0.18, "HSE06-D3(BJ)": -0.3, "rev-vdW-DF2": -0.22, "RPBE": -0.15}, "agreement": "The slab's 3 methods with dispersion agree on the sign, and span 0.12 eV, or 67% of r²SCAN+rVV10's value. RPBE, without dispersion, has the same sign as r²SCAN+rVV10."}, {"quantity": "reaction energy before anything leaves", "definition": "The energy of the path's end less that of the reactants apart.", "eV": {"r²SCAN+rVV10": 0.24, "HSE06-D3(BJ)": 0.16, "rev-vdW-DF2": 0.16, "RPBE": 0.83}, "agreement": "The slab's 3 methods with dispersion agree on the sign, and span 0.08 eV, or 33% of r²SCAN+rVV10's value. RPBE, without dispersion, has the same sign as r²SCAN+rVV10.", "zero_point_term_to_add_eV": {"r²SCAN+rVV10": 0.19}}, {"quantity": "desorption energy of what leaves", "definition": "The energy of the products apart less that of the path's end. It includes the surface's relaxation afterwards, and no barrier to it was searched for.", "eV": {"r²SCAN+rVV10": -0.29, "HSE06-D3(BJ)": -0.31, "rev-vdW-DF2": -0.26, "RPBE": -0.91}, "agreement": "The slab's 3 methods with dispersion agree on the sign, and span 0.05 eV, or 17% of r²SCAN+rVV10's value. RPBE, without dispersion, has the same sign as r²SCAN+rVV10.", "zero_point_term_to_add_eV": {"r²SCAN+rVV10": -0.13}}], "rate_constants": {"about": "log₁₀ of rates in s⁻¹ over one saddle at one site, by harmonic transition-state theory. Each takes its method's energies, and r²SCAN+rVV10's quantum vibrations of the atoms that the zero-point terms cover, with those under 50 cm⁻¹ raised to that. The spread is that of the methods with dispersion. It isn't the whole error, since tunnelling, other paths, anharmonic motion and the other atoms' entropy are left out. None is given where a barrier is too low for the theory, or from a molecule that the method binds by under 3kT. They haven't been checked against measurements, and aren't rates of growth or etching.", "tables": [{"of": "From the gas over the saddle. It's for a free site and an ideal gas at 1 Torr, and holds while adsorbed molecules mostly desorb again. None is given where they would mostly fill the site.", "rates": [{"celsius": 100, "log10_per_second": {"r²SCAN+rVV10": -6.4, "HSE06-D3(BJ)": -5.0, "rev-vdW-DF2": -5.3, "RPBE": -13.8}, "spread_in_decades": 1.4}, {"celsius": 200, "log10_per_second": {"r²SCAN+rVV10": -4.7, "HSE06-D3(BJ)": -3.6, "rev-vdW-DF2": -3.8, "RPBE": -10.5}, "spread_in_decades": 1.1}, {"celsius": 300, "log10_per_second": {"r²SCAN+rVV10": -3.6, "HSE06-D3(BJ)": -2.7, "rev-vdW-DF2": -2.9, "RPBE": -8.4}, "spread_in_decades": 0.9}, {"celsius": 400, "log10_per_second": {"r²SCAN+rVV10": -2.8, "HSE06-D3(BJ)": -2.1, "rev-vdW-DF2": -2.2, "RPBE": -6.9}, "spread_in_decades": 0.7}]}, {"of": "From the adsorbed complex over the saddle. The molecule can desorb instead, so this doesn't rank gases by how readily they react.", "rates": [{"celsius": 100, "log10_per_second": {"r²SCAN+rVV10": -2.8, "HSE06-D3(BJ)": -2.5, "rev-vdW-DF2": -1.3, "RPBE": null}, "spread_in_decades": 1.5}, {"celsius": 200, "log10_per_second": {"r²SCAN+rVV10": 0.2, "HSE06-D3(BJ)": 0.5, "rev-vdW-DF2": 1.4, "RPBE": null}, "spread_in_decades": 1.2}, {"celsius": 300, "log10_per_second": {"r²SCAN+rVV10": 2.2, "HSE06-D3(BJ)": 2.5, "rev-vdW-DF2": 3.2, "RPBE": null}, "spread_in_decades": 1.0}, {"celsius": 400, "log10_per_second": {"r²SCAN+rVV10": 3.6, "HSE06-D3(BJ)": 3.8, "rev-vdW-DF2": 4.4, "RPBE": null}, "spread_in_decades": 0.8}]}]}, "notes": ["HSE06-D3(BJ)'s exact exchange is on VASP's coarser grid (PRECFOCK = Fast). "], "states": {"about": "All of these are r²SCAN+rVV10's, unless a key names another method. An atom's number is its place in the cell, and a bonded neighbour is any atom within about 1.3 times the sum of the covalent radii, which at a saddle can be a mere contact. Energies count from the surface before the step, with any arriving gas far away. An imaginary wavenumber is from DFT's curvature along a direction that the optimiser's model gave, so its size is roughly a lower limit. Stiff vibrations are the harmonic ones above 1300 cm⁻¹, of the atoms around the reacting bonds alone. A slab's gap and edges are those of the whole thin slab at its k-points, surface states and underside included, so they aren't the material's own. Where a molecule has no bound empty level, its LUMO is a state of its box. The dipole is the whole cell's, and is positive where its positive end is on top. Bader's charges are left out where their basins were doubtful, and on a slab with covalent bonds between like atoms, where their signs can mislead. Hirshfeld's are on another scale, and are usually several times smaller. ", "in_order": [{"state": "the surface before the step", "is": "a minimum", "lengths_Å": {"Si71–N103": 1.73}, "stiff_vibrations_per_cm": [1571, 3479, 3559], "bonded_neighbours_Å": {"Si71": "N66 1.73, N103 1.73, N70 1.79, N58 1.79", "N103": "H105 1.01, H104 1.01, Si71 1.73"}, "hirshfeld_charges_e": {"Si71": 0.47, "N103": -0.29}, "gap_eV": {"r²SCAN+rVV10": 3.74, "HSE06-D3(BJ)": 4.34}, "band_edges_from_the_vacuum_eV": {"r²SCAN+rVV10": {"highest_filled": -4.51, "lowest_empty": -0.78}, "HSE06-D3(BJ)": {"highest_filled": -5.17, "lowest_empty": -0.83}}, "dipole_e_Å": 0.49}, {"state": "the arriving gas", "is": "a molecule of H₂S", "lengths_Å": {"S106–H107": 1.34}, "stiff_vibrations_per_cm": [2692, 2705], "bonded_neighbours_Å": {"S106": "H107 1.34, H108 1.34", "H107": "S106 1.34"}, "hirshfeld_charges_e": {"S106": -0.1, "H107": 0.05}, "homo_lumo_gap_eV": {"r²SCAN+rVV10": 6.15, "HSE06-D3(BJ)": 6.45}}, {"state": "the adsorbed complex", "is": "a minimum off the path, the lowest that was found with the gas whole, which may lie at another site", "energy_eV": -0.54, "lengths_Å": {"S106–H107": 1.39, "H107–N97": 1.87, "S106–H101": 2.52}, "stiff_vibrations_per_cm": [1572, 2111, 2649, 3481, 3561], "bonded_neighbours_Å": {"N97": "H98 1.01, H99 1.02, Si63 1.74", "H101": "N100 1.02", "S106": "H108 1.34, H107 1.39", "H107": "S106 1.39"}, "hirshfeld_charges_e": {"N97": -0.27, "H101": 0.08, "S106": -0.13, "H107": 0.03}, "gap_eV": {"r²SCAN+rVV10": 3.86, "HSE06-D3(BJ)": 4.57}, "dipole_e_Å": 0.18}, {"state": "the path's start", "is": "a minimum", "energy_eV": -0.41, "lengths_Å": {"H107–N103": 1.89, "Si71–S106": 4.06, "S106–H107": 1.39, "Si71–N103": 1.73}}, {"state": "the saddle", "is": "a saddle", "energy_eV": 0.43, "lengths_Å": {"H107–N103": 1.02, "Si71–S106": 2.73, "S106–H107": 2.49, "Si71–N103": 1.87}, "angles_deg": {"S106–H107–N103": 113, "Si71–N103–H107": 110, "H107–S106–Si71": 55, "N103–Si71–S106": 80}, "stiff_vibrations_per_cm": [1329, 1580, 1624, 2616, 3003, 3223, 3453], "bonded_neighbours_Å": {"Si71": "N66 1.74, N70 1.75, N103 1.87, N58 1.91, S106 2.73", "N103": "H107 1.02, H104 1.03, H105 1.04, Si71 1.87", "S106": "H108 1.35, Si71 2.73", "H107": "N103 1.02"}, "hirshfeld_charges_e": {"Si71": 0.48, "N103": -0.14, "S106": -0.29, "H107": 0.12}, "gap_eV": {"r²SCAN+rVV10": 3.45, "HSE06-D3(BJ)": 3.99}, "dipole_e_Å": 0.17}, {"state": "the path's end", "is": "a minimum", "energy_eV": 0.24, "lengths_Å": {"H107–N103": 1.01, "Si71–S106": 2.26, "S106–H107": 2.62, "Si71–N103": 2.03}, "stiff_vibrations_per_cm": [1337, 1596, 1659, 2628, 2867, 3419, 3533], "bonded_neighbours_Å": {"Si71": "N70 1.80, N66 1.82, N58 1.93, N103 2.03, S106 2.26", "N103": "H107 1.01, H105 1.02, H104 1.05, Si71 2.03", "S106": "H108 1.34, Si71 2.26", "H107": "N103 1.01"}, "hirshfeld_charges_e": {"Si71": 0.44, "N103": -0.17, "S106": -0.16, "H107": 0.12}, "gap_eV": {"r²SCAN+rVV10": 3.69, "HSE06-D3(BJ)": 4.31}, "dipole_e_Å": 0.43}, {"state": "the surface after the step", "is": "a minimum", "lengths_Å": {"Si71–S106": 2.16}, "stiff_vibrations_per_cm": [2680], "bonded_neighbours_Å": {"Si71": "N66 1.74, N70 1.78, N58 1.80, S106 2.16", "S106": "H108 1.34, Si71 2.16"}, "hirshfeld_charges_e": {"Si71": 0.43, "S106": -0.13}, "gap_eV": {"r²SCAN+rVV10": 3.85, "HSE06-D3(BJ)": 4.52}, "band_edges_from_the_vacuum_eV": {"r²SCAN+rVV10": {"highest_filled": -4.92, "lowest_empty": -1.07}, "HSE06-D3(BJ)": {"highest_filled": -5.57, "lowest_empty": -1.05}}, "dipole_e_Å": 0.22}, {"state": "the leaving gas", "is": "a molecule of NH₃", "lengths_Å": {"H107–N103": 1.01}, "stiff_vibrations_per_cm": [1665, 1666, 3452, 3573, 3576], "bonded_neighbours_Å": {"N103": "H107 1.01, H104 1.01, H105 1.01", "H107": "N103 1.01"}, "hirshfeld_charges_e": {"N103": -0.3, "H107": 0.1}, "homo_lumo_gap_eV": {"r²SCAN+rVV10": 6.21, "HSE06-D3(BJ)": 6.75}}]}, "structures": {"about": "Positions in Å of the reacting groups and the atoms that hold them, with the vacuum along +z. The slab is periodic in its plane, so two bonded atoms may be printed a cell apart. The minima and saddles are r²SCAN+rVV10's.", "the path's start": "N58 -0.23 1.36 12.26; N66 2.22 2.71 12.60; N70 2.35 -0.04 13.31; Si71 1.29 1.38 13.24; N103 0.95 1.62 14.92; H104 0.81 0.74 15.41; H105 0.22 2.27 15.17; S106 3.60 3.19 16.06; H107 2.51 2.44 15.62; H108 3.41 2.88 17.34", "the saddle": "N58 -0.21 1.36 12.26; N66 2.16 2.70 12.53; N70 2.37 -0.07 13.31; Si71 1.37 1.37 13.33; N103 0.28 1.04 14.80; H104 -0.04 0.06 14.70; H105 -0.54 1.69 14.73; S106 2.95 2.38 15.30; H107 0.80 1.18 15.67; H108 2.98 1.60 16.40", "the path's end": "N58 -0.26 1.40 12.26; N66 2.15 2.67 12.56; N70 2.34 -0.09 13.36; Si71 1.27 1.34 13.45; N103 -0.12 0.46 14.65; H104 -0.01 -0.58 14.61; H105 -1.03 0.67 14.24; S106 2.03 2.31 15.34; H107 -0.09 0.79 15.61; H108 1.78 1.36 16.27"}, "notes_on_the_results": {"doubts": ["The products apart lie below the path's end, so the surface or the molecule has rearranged, and the desorption energy is no plain binding energy.", "At the path's end what is to leave is still bonded to an overfull atom (Si71–N103). No sound way on from there was found, so a higher saddle may follow."]}, "run_times": ["search for the step's paths with the learned potential PET-MAD and D3(BJ) (108 atoms): 5,801 s on 16 vCPUs (AMD EPYC).", "first guesses at the step's saddles with the learned potential PET-MAD and D3(BJ) (108 atoms): 402 s on 16 vCPUs (Intel Xeon).", "searches for saddles and their ends with a learned potential, and not DFT, 3 runs (108 atoms): 13 to 233 s each on one shared H100.", "turning groups about their bonds, with no energies: 2 s on 4 vCPUs (AMD EPYC).", "relaxations with a learned potential, and not DFT, 2 runs (104 to 108 atoms): 23 to 44 s each on one shared H100.", "checks of the proposed structures with the learned potential PET-MAD and D3(BJ), 2 runs (108 atoms): 48 to 197 s each on 8 vCPUs (AMD EPYC, Intel Xeon).", "r²SCAN+rVV10 relaxation in VASP, with the learned potential PET-MAD choosing the steps, 10 runs (104 to 108 atoms): 152 to 379 s each on 32 vCPUs (AMD EPYC, Intel Xeon).", "r²SCAN+rVV10 single point in VASP, after a rough start in RPBE, 13 runs (104 to 108 atoms): 130 to 316 s each on 32 vCPUs (AMD EPYC, Intel Xeon).", "r²SCAN+rVV10 relaxation of a molecule in VASP, with the learned potential PET-MAD choosing the steps, 2 runs (3 to 4 atoms): 68 to 113 s each on 8 vCPUs (AMD EPYC).", "r²SCAN+rVV10 single point of a molecule in VASP, after a rough start in RPBE, 2 runs (3 to 4 atoms): 72 to 110 s each on 8 vCPUs (AMD EPYC).", "r²SCAN+rVV10 search for saddles and their ends in VASP, with the learned potential PET-MAD choosing the steps, 2 runs (108 atoms): 2,925 to 3,736 s each on 32 vCPUs (AMD EPYC, Intel Xeon).", "search for the lowest product with the learned potential PET-MAD and D3(BJ) (108 atoms): 454 s on 16 vCPUs (AMD EPYC).", "rev-vdW-DF2 single point in VASP, after a rough start in RPBE, 6 runs (104 to 108 atoms): 116 to 252 s each on 16 vCPUs (AMD EPYC, Intel Xeon).", "RPBE single point in VASP, after a rough start in RPBE, 6 runs (104 to 108 atoms): 100 to 198 s each on 16 vCPUs (AMD EPYC, Intel Xeon).", "HSE06-D3(BJ) single point in VASP, after a rough start in RPBE, 6 runs (104 to 108 atoms): 162 to 360 s each on 32 vCPUs (AMD EPYC, Intel Xeon).", "rev-vdW-DF2 single point of a molecule in VASP, after a rough start in RPBE, 2 runs (3 to 4 atoms): 44 to 45 s each on 8 vCPUs (AMD EPYC, Intel Xeon).", "RPBE single point of a molecule in VASP, after a rough start in RPBE, 2 runs (3 to 4 atoms): 26 to 30 s each on 8 vCPUs (AMD EPYC, Intel Xeon).", "HSE06-D3(BJ) single point of a molecule in VASP, after a rough start in RPBE, 2 runs (3 to 4 atoms): 35 to 36 s each on 8 vCPUs (AMD EPYC, Intel Xeon).", "r²SCAN+rVV10 force constants by finite differences in VASP, 5 runs (104 to 108 atoms): 1,217 to 3,381 s each on 32 vCPUs (AMD EPYC, Intel Xeon).", "r²SCAN+rVV10 force constants by finite differences in VASP, 2 runs (3 to 4 atoms): 453 to 723 s each on 8 vCPUs (AMD EPYC, Intel Xeon)."]}